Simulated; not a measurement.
{"formula": "HgBeS2", "space_group": "Cm", "property": "electronic permittivity and Born charges", "method": {"name": "HSE06 perturbation theory, with the ions held, on the structure from r²SCAN", "program": "dft", "known_error": "In our tests of HSE06 on 19 crystals without moments, the electronic permittivity was typically 2% from the measured one, and at worst 35% too low."}, "notes": ["The indices and the reflectance, at normal incidence, hold well below the gap and above the vibrations, and the polarisability is by Clausius and Mossotti's relation. A single permittivity is a mean over directions, and the single index and the reflectance follow from the mean electronic permittivity. The principal indices are listed lowest first, and the birefringence is their spread.", "Tensors have x along a and y in the plane of a and b, and a Born tensor is that of the atom at its site's listed position, with a row for each direction of the field. An element's sites are numbered in the structure's order.", "The structure's stability wasn't tested in HSE06.", "The values leave out spin–orbit coupling.", "The remaining notes are on the crystal's structure and ground state.", "The gap in r²SCAN is typically 20 to 30% too narrow, by our tests."], "caution": "Some of these results are doubtful; see the notes after them.", "structure": {"cell": {"a": 12.43, "b": 3.705, "c": 6.781, "beta": 98.11}, "sites": [["Hg", "2a", 0, 0, 0], ["Hg", "2a", 0.2387, 0, 0.713], ["Be", "2a", 0.4894, 0, 0.4629], ["Be", "2a", 0.7501, 0, 0.2336], ["S", "2a", 0.2088, 0, 0.075], ["S", "2a", 0.4451, 0, 0.7473], ["S", "2a", 0.66, 0, 0.4761], ["S", "2a", 0.9224, 0, 0.3217]], "relaxed_in": "r²SCAN", "starting_structure": "a calculated one from the Alexandria database"}, "values": {"electronic_permittivity": 6.3, "refractive_index": 2.51, "principal_refractive_indices": [2.462, 2.464, 2.604], "birefringence": 0.142, "reflectance_below_the_gap": 0.185, "electronic_polarisability_Å3_per_formula_unit": 11.8, "electronic_permittivity_tensor": [[6.07, 0, -0.06], [0, 6.07, 0], [-0.06, 0, 6.77]], "born_charges_e": [{"site": "Hg1", "mean": 2.47, "tensor": [[2.46, 0, 0.25], [0, 2.39, 0], [-0.21, 0, 2.57]]}, {"site": "Hg2", "mean": 2.5, "tensor": [[2.48, 0, -0.26], [0, 2.43, 0], [0.26, 0, 2.59]]}, {"site": "Be1", "mean": 1.87, "tensor": [[1.91, 0, -0.38], [0, 1.71, 0], [0.07, 0, 1.99]]}, {"site": "Be2", "mean": 1.84, "tensor": [[1.83, 0, 0.28], [0, 1.95, 0], [-0.32, 0, 1.75]]}, {"site": "S1", "mean": -2.1, "tensor": [[-2.01, 0, 0.01], [0, -2.17, 0], [-0.16, 0, -2.12]]}, {"site": "S2", "mean": -2.3, "tensor": [[-2.14, 0, 0.09], [0, -2.08, 0], [0.27, 0, -2.67]]}, {"site": "S3", "mean": -2.24, "tensor": [[-2.37, 0, 0.14], [0, -2.13, 0], [0.16, 0, -2.22]]}, {"site": "S4", "mean": -2.04, "tensor": [[-2.15, 0, -0.14], [0, -2.08, 0], [-0.07, 0, -1.89]]}]}, "ground_state": {"method": "r²SCAN", "program": "dft", "energy_above_hull_meV_per_atom": 78, "magnetic_order": "none"}, "notes_on_the_results": {"notes": ["Those differ slightly, which adds to the error of any difference between the runs, and can by itself fail a check.", "The field's k-mesh was a little too coarse. So HSE06's response is corrected by two thirds of the change that r²SCAN shows from that mesh to a converged one, since HSE06's electronic permittivity changed by about that share in our tests. Uncorrected, the mean electronic permittivity is 6.19.", "Where the gap without exact exchange is narrow or closed, as it is here, HSE06's electronic permittivity can be far off."]}, "run_times": {"this_property": ["HSE06 single point (8 atoms, 60 k-points): 30 s on 16 vCPUs (Intel Xeon).", "HSE06 DFPT permittivity and Born charges with their ground state (8 atoms, 60 k-points): 15 min on 16 vCPUs (Intel Xeon).", "r²SCAN DFPT permittivity and Born charges with their ground state (8 atoms, 60 k-points): 55 s on 16 vCPUs (Intel Xeon).", "r²SCAN DFPT permittivity and Born charges with their ground state (8 atoms, 162 k-points, further k-points of its own for the field's response): 34 s on 16 vCPUs (Intel Xeon).", "Together these used 4.4 vCPU-hours."]}}